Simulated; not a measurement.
{"formula": "LiHg", "space_group": "Pm-3m", "property": "surface energy and work function", "of": {"face": "(1 0 0)", "termination": "half a plane of Li, with Hg at 1.65 Å beneath it as cut"}, "method": {"name": "r²SCAN on a slab", "program": "dft", "known_error": "In our r²SCAN tests, work functions were 0.2 eV too low on average and up to 0.7 (37 faces of 16 crystals), and five elements' mean surface energies within 21% of measurement; compounds' are untested."}, "notes": ["The surface stress is rough: in our test on one face of a metal, it went from 0.8 to 1.9 N/m with the mesh and the thickness.", "The cut leaves half of one plane on each side, and a face that ends in a whole plane can have very different values.", "The cut breaks 36.8 Li–Hg (2.86 Å), 18.4 Li–Li (3.30 Å) and 9.2 Hg–Hg (3.30 Å) bonds per nm², for the two new faces together.", "The slab is bare and stoichiometric. A learned potential (PET-OMat) chose its cut and starting positions, from which r²SCAN relaxed it. A reconstruction may have been missed, and no other thickness was tried.", "The values leave out spin–orbit coupling."], "structure": {"cell": {"a": 3.298}, "sites": [["Li", "1a", 0, 0, 0], ["Hg", "1b", 0.5, 0.5, 0.5]], "relaxed_in": "r²SCAN", "starting_structure": "a measured one from the Crystallography Open Database", "slab": {"atoms": 20, "thickness_A": 16.5, "surface_cell": {"a": 3.3, "b": 6.6, "gamma": 90.0}}}, "values": {"surface_energy_J_per_m2": 0.7, "work_function_eV": 2.85, "tensile_surface_stress_averaged_over_directions_N_per_m": 0.3, "outer_atoms_move_out_from_slab_middle_A": {"Li": -0.28}}, "ground_state": {"method": "r²SCAN", "program": "dft", "energy_above_hull_meV_per_atom": 0, "magnetic_order": "none"}, "notes_on_the_results": {"notes": ["Another cut of this face gives 0.64 J/m², as the mean of its two sides."]}, "run_times": {"this_property": ["The learned potential PET-OMat, first guess at the structure, which DFT may not use (2 atoms): 8 s on 4 vCPUs (AMD EPYC).", "The learned potential PET-OMat, screening and relaxations of candidate slabs, 3 runs (at most 112 atoms): from 17 s (1 face) to 50 s (7 faces) on 16 vCPUs (AMD EPYC), summing to 84 s.", "r²SCAN relaxation in a fixed cell, 2 runs (cell with vacuum, 4 steps): 13 s (10 atoms, 121 k-points) and 21 s (14 atoms, 88 k-points) on 4 vCPUs.", "r²SCAN single point, 4 runs: from 7 s (2 atoms, 5,780 k-points) to 29 s (14 atoms, 204 k-points, cell with vacuum) on 4 vCPUs, summing to 86 s.", "r²SCAN relaxation in a fixed cell, 3 runs (cell with vacuum): from 12 s (16 atoms, 64 k-points, 4 steps) to 41 s (32 atoms, 40 k-points, 8 steps) on 16 vCPUs (AMD EPYC), summing to 73 s.", "r²SCAN single point, 2 runs (cell with vacuum): 22 s (20 atoms, 153 k-points) and 30 s (32 atoms, 84 k-points) on 16 vCPUs (AMD EPYC).", "r²SCAN single point, 4 runs: from 14 s (2 atoms, 5,040 k-points) to 41 s (4 atoms, 2,940 k-points) on 4 vCPUs (AMD EPYC), summing to 1.7 min.", "Together these used 71 vCPU-minutes.", "These runs were for 5 cuts of its faces together."]}}